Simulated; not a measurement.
{"formula": "LiSrAlSb2", "space_group": "P3m1", "property": "orbital make-up of the electronic states", "method": {"name": "r²SCAN+rVV10, with Löwdin's projections of the states", "program": "our DFT code", "known_error": "In our tests on 61 crystals, our DFT code and VASP agreed within 0.05 eV on a centre and 1 point on a share nine times in ten, but another choice of orbitals often changes a share by 10 to 60% of itself, and typically moves a centre by 0.1 eV, or by 0.3 for an early metal's d and 0.7 for a metal's p."}, "notes": ["Our DFT code projects the states on free atoms' orbitals, made orthogonal by Löwdin's method, and our own script averages over energy, so counts and shares are approximate.", "A shell's centre is the mean energy of the middle 80% of its filled states, over all its element's atoms, and its marks are the means around their 10% and 90% points. Its count includes its share of the bonds, so a formally empty shell has one too.", "Energies are from the valence-band top, and states are counted down to −17 eV. A shell may have gaps between its marks, so its centre is a mean and needn't be a level. Weight in a distant band can pull a mark far out, and the centre too.", "The shares of the highest filled and the lowest empty state are means over any states that are degenerate with them. Those within 0.3 eV can differ, since a flatter band nearby can outweigh that state.", "The rest of the states lies in shells that aren't named, such as most elements' outer s, or in no orbital, as between the atoms. At the lowest empty state it is so large that the named shells are a poor description. Most metals' empty p shells aren't projected on, so their neighbours' counts and shares take in part of that weight.", "The empty d shell of Sr is projected on for the shares, and not for the counts.", "The d shell of Sr is wide enough to take in part of the neighbours' states, so its weight in the filled states can be too high.", "These states are calculated without spin–orbit coupling, which would split Sb 5p, and could mix or swap the make-up of the band edges.", "The remaining notes are on the crystal's structure and ground state.", "The ground state's two gaps alone don't show whether spin–orbit coupling has inverted the bands.", "With spin–orbit coupling a gap in r²SCAN+rVV10 is usually too narrow, unless the bands are inverted, so it needn't be nearer the real one than the gap without."], "caution": "The crystal's structure or ground state is in some doubt; see the notes after the results.", "structure": {"cell": {"a": 4.538, "c": 7.779}, "sites": [["Li", "1a", 0, 0, 0], ["Sr", "1b", "1/3", "2/3", 0.3409], ["Al", "1c", "2/3", "1/3", 0.7644], ["Sb", "1a", 0, 0, 0.6301], ["Sb", "1c", "2/3", "1/3", 0.0984]], "relaxed_in": "r²SCAN+rVV10", "starting_structure": "a calculated one from the Materials Project"}, "values": {"filled_shells": {"Al 3p": {"electrons_per_atom": 1.9, "centre_eV": null, "lower_mark_eV": null, "upper_mark_eV": -2.0}, "Sb 5s": {"electrons_per_atom": 1.6, "centre_eV": -9.3, "lower_mark_eV": -10.4, "upper_mark_eV": -6.2}, "Sb 5p": {"electrons_per_atom": 4.3, "centre_eV": -2.24, "lower_mark_eV": -4.6, "upper_mark_eV": -0.8}}, "shares_within_0.3_eV_of_the_valence_band_top_percent": {"Sb 5p": 85, "Sr 4d": 11, "Al 3p": 1, "the rest": 2}, "shares_within_0.3_eV_of_the_conduction_band_bottom_percent": {"Al 3p": 19, "Sr 4d": 15, "Sb 5s": 15, "Sb 5p": 14, "the rest": 37}, "shares_of_the_highest_filled_state_percent": {"Sb 5p": 91, "Sr 4d": 7, "the rest": 2}, "shares_of_the_lowest_empty_state_percent": {"Sb 5s": 27, "Al 3p": 16, "Sb 5p": 3, "Sr 4d": 2, "the rest": 52}}, "ground_state": {"method": "r²SCAN+rVV10", "program": "our DFT code", "energy_above_hull_meV_per_atom": 41, "magnetic_order": "none"}, "notes_on_the_results": {"notes": ["Part of Al 3p lies far down, among the s bands, which pull its lower mark down to −9.7 eV, and can pull its centre too, which comes out at −4.32 eV, so neither is given as a value.", "The remaining notes are on the crystal's structure and ground state.", "The crystal lies 41 meV per atom above another structure of this formula, one from our own calculations in space group P2/m.", "In r²SCAN+rVV10, a gap as narrow as this crystal's is often half the real one, or less."]}, "run_times": {"this_property": ["Our DFT code, r²SCAN+rVV10 single point with density of states, 2 runs (5 atoms, 256 k-points, 1,372-point k-mesh for the density of states): 16 s each on 16 vCPUs (Intel Xeon).", "Of these, the runs added for the analysis of the shells (methods run: r²SCAN+rVV10) used 4.3 vCPU-minutes.", "Of these, the runs added for the analysis of the band edges (methods run: r²SCAN+rVV10) used 4.3 vCPU-minutes.", "A calculation may also rest on runs that weren't added for it."]}}